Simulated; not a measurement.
{"formula": "KNO3", "space_group": "R3m", "property": "surface energy and band edges", "of": {"face": "(0 0 0 1)", "terminations": ["half a plane of K, with NO3 at 0.90 Å beneath it as cut", "half a plane of K, with NO3 at 2.04 Å beneath it as cut"]}, "method": {"name": "r²SCAN on a slab", "program": "dft"}, "notes": ["The cut leaves half of one plane on each side, and a face that ends in a whole plane can have very different values.", "The cut breaks 17.5 K–O (2.79 to 2.88 Å) bonds per nm², for the two new faces together.", "The slab's two sides differ, so its energy and stress are their means, and any pair of numbers is in the order of the terminations.", "The slab is bare and stoichiometric. A learned potential (PET-OMat) chose its cut.", "The remaining notes are on the crystal's structure and ground state.", "The gap in r²SCAN is typically 20 to 30% too narrow, by our tests."], "caution": "Some of these results are doubtful; see the notes after them.", "structure": {"cell": {"a": 5.446, "c": 8.827}, "sites": [["K", "3a", 0, 0, 0], ["N", "3a", 0, 0, 0.4362], ["O", "9b", 0.1329, 0.8671, 0.4348]], "relaxed_in": "r²SCAN", "starting_structure": "a measured one from the Crystallography Open Database", "slab": {"atoms": 70, "thickness_A": 20.6, "surface_cell": {"a": 5.45, "b": 9.43, "gamma": 90.0}}}, "values": {"mean_surface_energy_J_per_m2": null, "ionisation_energy_eV": null, "electron_affinity_eV": null}, "ground_state": {"method": "r²SCAN", "program": "dft", "energy_above_hull_meV_per_atom": 0, "magnetic_order": "none"}, "notes_on_the_results": {"notes": ["Those differ slightly, which adds to the error of any difference between the runs, and can by itself fail a check.", "As cut, the slab has an electric field inside, from a polar cut or from charge that passes between its sides, and it wasn't relaxed. Another termination of this face needn't have one. Such a field tilts a slab's levels, and makes its energy depend on its thickness. So its figures are unreliable, and none is given as a value."], "on_the_method": {"known_error": "None applies, since it gives no value."}}, "run_times": {"this_property": ["The learned potential PET-OMat, first guess at the structure, which DFT may not use (5 atoms): 11 s on 4 vCPUs (AMD EPYC).", "The learned potential PET-OMat, screening and relaxations of candidate slabs, 5 runs (at most 128 atoms): from 1.9 min (1 face) to 6.2 min (12 faces) on 16 vCPUs (AMD EPYC), summing to 15 min.", "r²SCAN single point, 9 runs: from 13 s (35 atoms, 20 k-points, cell with vacuum) to 2.4 min (70 atoms, 60 k-points, cell with vacuum) on 16 vCPUs (AMD EPYC), summing to 8.6 min.", "r²SCAN single point, 11 runs: from 5 s (5 atoms, 144 k-points) to 73 s (5 atoms, 2,730 k-points) on 4 vCPUs (AMD EPYC), summing to 4.3 min.", "r²SCAN relaxation in a fixed cell, 2 runs (12 k-points, cell with vacuum): 16 s (30 atoms, 5 steps) and 22 s (40 atoms, 6 steps) on 16 vCPUs (AMD EPYC).", "r²SCAN single point with band energies (40 atoms, 15 k-points, bands at 35 k-points, cell with vacuum): 36 s on 16 vCPUs (AMD EPYC).", "r²SCAN single point with band energies, 2 runs (5 atoms, bands at 1 k-point): 5 s (80 k-points) and 5 s (108 k-points) on 4 vCPUs (AMD EPYC).", "HSE06 single point with band energies (5 atoms, 80 k-points, bands at 1 k-point): 7 s on 16 vCPUs (AMD EPYC).", "HSE06 single point (30 atoms, 6 k-points, cell with vacuum): 26 s on 16 vCPUs (AMD EPYC).", "r²SCAN single point (35 atoms, 16 k-points, cell with vacuum): 38 s on 4 vCPUs (AMD EPYC).", "r²SCAN single point (35 atoms, 100 k-points, cell with vacuum): 47 s on 16 vCPUs (AMD EPYC).", "Together these used 7.5 vCPU-hours.", "These runs were for 6 cuts of its faces together."]}}